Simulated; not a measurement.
{"formula": "ScPt5", "space_group": "P-62m", "property": "relaxed structure and formation energy", "method": {"name": "r²SCAN", "program": "our DFT code", "known_error": "On alloys and other crystals with few anions or none in our tests, it missed measured formation enthalpies by 0.05 eV per atom and volumes by 1.5% on average. Its competing phases and elements may have used any of our builds. Put on one zero, their energies agreed within 0.13 meV per atom in nine of ten, but about one magnetic run in fifty ended in another state."}, "notes": ["A learned potential took the relaxation's first steps, and DFT finished it. No distortion of lower symmetry was looked for, except any that an order of spins or orbitals brings, so the crystal may be unstable against one.", "The values with spin–orbit coupling rest on a further run, with no atom moved. All the others leave it out. In our tests on six compounds, our DFT code and VASP differed by 0.01 eV per atom on average in the coupling's effect on the formation energy.", "The hull is built from a list of measured and predicted phases of these elements, in the same method. Most of those were relaxed by a learned potential and then loosely by DFT, which in a few left the potential's cell as it was.", "In our tests the cohesive energies of 22 transition metals missed by 0.4 eV per atom on average, and a compound carries its elements' errors in proportion.", "The states at the Fermi level are averaged over about 0.1 eV.", "A label such as Pt1 counts that element's sites, in the structure's order.", "The formation energy is relative to hcp Sc (ferromagnetic in r²SCAN, unlike the real metal; the moments lower that metal by about 40 meV per Sc atom) and fcc Pt."], "values": {"formation_energy_eV_per_atom": -0.663, "energy_above_hull_meV_per_atom": 95, "cohesive_energy_eV_per_atom": 6.07, "band_gap_eV": 0.0, "states_at_fermi_level_per_eV_per_atom": 0.89, "unenhanced_sommerfeld_coefficient_mJ_per_K2_per_mol_of_atoms": 2.09, "density_g_per_cm3": 17.87, "volume_Å3_per_atom": 15.8, "magnetic_order": "none", "formation_energy_with_spin_orbit_eV_per_atom": -0.639, "band_gap_with_spin_orbit_eV": 0.0, "states_at_fermi_level_with_spin_orbit_per_eV_per_atom": 0.8, "dimensions_of_bonding": 3, "is_polar": false, "nearest_neighbours_Å": {"Pt–Pt": 2.77, "Sc–Pt": 2.83}, "neighbours": {"Sc": "12 Pt (6 at 2.83 and 6 at 2.84 Å) [anticuboctahedron]", "Pt1": "9 Pt (6 at 2.79 and 3 at 2.83 Å) and 3 Sc at 2.83 Å [anticuboctahedron]", "Pt2": "10 Pt (4 at 2.77, 4 at 2.79 and 2 at 2.94 Å) and 2 Sc at 2.84 Å [anticuboctahedron]"}, "lowest_mixture_of_other_formulas": [{"formula": "ScPt8", "space_group": "I4/mmm", "share_of_atoms": 0.6, "formation_energy_eV_per_atom": -0.518, "structure_is_from": "OQMD"}, {"formula": "ScPt3", "space_group": "Pm-3m", "share_of_atoms": 0.4, "formation_energy_eV_per_atom": -1.119, "structure_is_from": "the Materials Project"}], "energy_above_that_mixture_meV_per_atom": 95}, "structure": {"cell": {"a": 4.899, "c": 4.562}, "sites": [["Sc", "1a", 0, 0, 0], ["Pt", "2c", "1/3", "2/3", 0], ["Pt", "3g", 0.3466, 0, 0.5]], "relaxed_in": "r²SCAN", "before_relaxation": {"source": "a calculated one from the Alexandria database", "space_group": "P-62m", "cell": {"a": 4.937, "c": 4.596}, "sites": [["Sc", "1a", 0, 0, 0], ["Pt", "2c", "1/3", "2/3", 0], ["Pt", "3g", 0.3452, 0, 0.5]]}}, "notes_on_the_results": {"notes": ["Another structure of this formula, one from Alexandria in space group Cmmm, lies 89 meV per atom below the crystal. That structure has a formation energy of −0.752 eV per atom and 15.7 Å³ per atom, and is listed with 6 atoms in its primitive cell. On its own mesh of k-points, that structure's gap is zero in r²SCAN.", "No lower state came from starting with parallel or opposed spins."]}, "run_times": {"relaxation_and_ground_state": ["The learned potential PET-MAD, first guess at the structure, which DFT may not use (6 atoms): 12 s on 4 vCPUs (Intel Xeon).", "Our DFT code, r²SCAN single point, 17 runs: from 8 s (6 atoms, 5×5×5 k-mesh, spin-polarised) to 48 s (6 atoms, 392 k-points, spin-polarised, light settings) on 4 vCPUs (Intel Xeon), summing to 7.1 min.", "Our DFT code, r²SCAN single point (12 atoms, 256 k-points, spin-polarised, light settings): 22 s on 16 vCPUs (Intel Xeon).", "Our DFT code, r²SCAN relaxation (6 atoms, 8×8×8 k-mesh, 5 steps): 25 s on 4 vCPUs (Intel Xeon).", "Our DFT code, r²SCAN single point with band energies (6 atoms, 576 k-points, bands at 210 k-points): 39 s on 4 vCPUs (Intel Xeon).", "Our DFT code, r²SCAN single point with density of states (6 atoms, 252 k-points, 2,016-point k-mesh for the density of states): 25 s on 4 vCPUs (Intel Xeon).", "Our DFT code, r²SCAN+SOC single point with density of states (6 atoms, 252 k-points, 2,016-point k-mesh for the density of states): 8 s on 16 vCPUs (AMD EPYC).", "Together these used 43 vCPU-minutes."]}}